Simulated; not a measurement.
{"formula": "Ba3Sc2O5Te", "space_group": "P4/mmm", "property": "spin–orbit splittings at the band edges", "method": {"name": "r²SCAN with spin–orbit coupling", "program": "dft", "known_error": "In our tests on 11 semiconductors with no atom heavier than tellurium, r²SCAN's split-off energies were typically 5% under the measured ones (in Carrier and Wei, arXiv:cond-mat/0403409), while its gaps are usually too narrow, and its spin splittings have had only one test against measurement (Sakano et al., arXiv:1205.3005)."}, "notes": ["The bands, and so the gap, were made self-consistent with spin–orbit coupling, with no atom moved.", "The crystal has an inversion, which with time reversal keeps every level twofold, so no band's spins are split.", "The remaining notes are on the crystal's structure and ground state.", "The gap in r²SCAN is typically 20 to 30% too narrow, by our tests.", "With spin–orbit coupling a gap in r²SCAN is usually too narrow, so it needn't be nearer the real one than the gap without."], "structure": {"cell": {"a": 4.211, "c": 11.828}, "sites": [["Ba", "1a", 0, 0, 0], ["Ba", "2g", 0, 0, 0.3321], ["Sc", "2h", 0.5, 0.5, 0.1663], ["O", "1c", 0.5, 0.5, 0], ["O", "4i", 0, 0.5, 0.1886], ["Te", "1d", 0.5, 0.5, 0.5]], "relaxed_in": "r²SCAN", "starting_structure": "a calculated one, made by putting other elements into a structure from the Materials Project or the Crystallography Open Database and relaxing it with the learned potential PET-OMat"}, "values": {"r²SCAN_gap_without_the_coupling_eV": 2.27, "r²SCAN_gap_with_the_coupling_eV": 2.01, "valence_top_at": "Γ", "conduction_bottom_at": "M", "valence_spin_splitting_meV": 0, "valence_spin_splitting_coefficient_α_eV_Å": 0, "conduction_spin_splitting_meV": 0, "conduction_spin_splitting_coefficient_α_eV_Å": 0}, "ground_state": {"method": "r²SCAN", "program": "dft", "energy_above_hull_meV_per_atom": 0, "magnetic_order": "none"}, "notes_on_the_results": {"notes": ["Without the coupling, the valence edge at Γ has three levels within 1.33 eV. With it, the second pair of levels there lies 476 meV lower than the first, and the third 1.68 eV lower. The closest fit to one threefold level has a split-off energy of 756 meV. That doesn't count as a value, since levels so far apart may be unrelated, and fit by chance.", "Without the coupling, the conduction edge isn't a threefold level that lies clear of the other bands, so it gets no split-off energy."]}, "run_times": {"this_property": ["r²SCAN+SOC single point with band energies (11 atoms, 50 k-points, with a search for the band edges over many further k-points): 14 s on 16 vCPUs (AMD EPYC)."]}}